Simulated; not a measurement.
{"formula": "Ti3RuIr2", "space_group": "P4/mmm", "property": "electric field gradients and quadrupole couplings", "method": {"name": "r²SCAN", "program": "dft", "known_error": "These runs use's own PAW data, which differ from the ground state's."}, "notes": ["The gradients are for atoms at rest. Vzz is the tensor's principal value of largest size. A coupling is the size of eQVzz/h, for the isotope's tabulated quadrupole moment Q (Stone, IAEA, INDC(NDS)-0833, 2021). A site's number counts its element's sites in the structure's order.", "Spin–orbit coupling is left out, which can move the gradients at and beside Ir. In our tests it moved some heavy elements' by next to nothing, and Bi's in Bi₂Se₃ by over half."], "caution": "Some of these results are doubtful; see the notes after them.", "values": {"sites": {"Ti1": {"Vzz_1e21_V_per_m2": -0.58, "asymmetry": 0.0, "isotope": "49Ti", "quadrupole_coupling_size_MHz": 3.49, "highest_NQR_line_MHz": 0.747}, "Ti2": {"Vzz_1e21_V_per_m2": -0.03}, "Ru": {"Vzz_1e21_V_per_m2": 8.8, "asymmetry": 0.0, "isotope": "101Ru", "quadrupole_coupling_size_MHz": 97.9, "highest_NQR_line_MHz": 29.4}, "Ir": {"Vzz_1e21_V_per_m2": -1.18, "asymmetry": 0.0, "Vzz_axis": "along c", "isotope": "191Ir", "quadrupole_coupling_size_MHz": 23.2, "highest_NQR_line_MHz": 11.6}}}, "structure": {"cell": {"a": 2.99, "c": 9.895}, "sites": [["Ti", "1a", 0, 0, 0], ["Ti", "2g", 0, 0, 0.3421], ["Ru", "1d", 0.5, 0.5, 0.5], ["Ir", "2h", 0.5, 0.5, 0.1772]], "relaxed_in": "r²SCAN", "starting_structure": "a calculated one from the Alexandria database"}, "ground_state": {"method": "r²SCAN", "program": "dft", "energy_above_hull_meV_per_atom": 49, "magnetic_order": "none"}, "notes_on_the_results": {"notes": ["At Ir, a coarser mesh of k-points changes the gradient by 8%.", "By Löwdin's projections in the DFT code, Ir's d orbitals hold 8.00 electrons, and dxy + dx²−y² − (dxz + dyz)/2 − dz² is −0.10, with z along the axis of Vzz. These counts move charge from anions to cations, so they compare only between sites with like neighbours, and to about 0.03 electron. A positive imbalance makes Vzz more positive, but uneven p orbitals, which aren't counted, often outweigh it.", "The gradient at Ir is less sure than the known error says.", "At Ti1, Ti2 and Ru, a coarser mesh of k-points may change the gradient by up to a quarter, or by 0.04 × 10²¹ V/m² where it is small.", "At Ti2 the asymmetry comes out as 0.00, and 49Ti's coupling and highest NQR line as 0.171 and 0.037 MHz. Only Vzz is given as a value, and it shows only that the gradient is near zero, since in a metal so small a one may be mostly the k-mesh's noise."]}, "run_times": {"this_property": ["r²SCAN single point with electric field gradients (6 atoms, 4,332 k-points): 41 s on 4 vCPUs (Intel Xeon).", "r²SCAN single point with electric field gradients on a coarser k-mesh as a check (6 atoms, 2,048 k-points): 27 s on 4 vCPUs (Intel Xeon).", "r²SCAN single point (6 atoms, 972 k-points): 16 s on 4 vCPUs (AMD EPYC).", "Together these used 5.6 vCPU-minutes."]}}